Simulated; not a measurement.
{"formula": "Sc6Ru5Zn", "space_group": "Immm", "property": "orbital make-up of the electronic states", "method": {"name": "r²SCAN, with Löwdin's projections of the states", "program": "our DFT code", "known_error": "In our tests on 61 crystals, our DFT code and VASP agreed within 0.05 eV on a centre and 1 point on a share nine times in ten, but another choice of orbitals often changes a share by 10 to 60% of itself, and typically moves a centre by 0.1 eV, or by 0.3 for an early metal's d and 0.7 for a metal's p."}, "notes": ["Our DFT code projects the states on free atoms' orbitals, made orthogonal by Löwdin's method, and our own script averages over energy, so counts and shares are approximate.", "A shell's centre is the mean energy of the middle 80% of its filled states, over all its element's atoms, and its marks are the means around their 10% and 90% points. Its count includes its share of the bonds, so a formally empty shell has one too.", "In our tests against measurement (in arXiv:1505.05245 and arXiv:2007.11150), r²SCAN put the d states of Zn and Cd 1.6 to 3.2 eV too high.", "Energies are from the Fermi level, and states are counted down to −12 eV, or −17 for Sc 3d and Zn 3d. A shell may have gaps between its marks, so its centre is a mean and needn't be a level. Weight in a distant band can pull a mark far out, and the centre too.", "Densities of states are of both spins, and are converged to about 5%, except beside narrow peaks and in dips. Those at the Fermi level are averaged over about 0.1 eV, so beside a steep edge they take in its tail.", "The rest of the states lies in shells that aren't named, such as most elements' outer s, or in no orbital, as between the atoms. Most metals' empty p shells aren't projected on, so their neighbours' counts and shares take in part of that weight.", "The d shell of Sc is wide enough to take in part of the neighbours' states, so its weight in the filled states and at the Fermi level can be too high."], "values": {"filled_shells": {"Sc 3d": {"electrons_per_atom": 1.9, "centre_eV": -1.83, "lower_mark_eV": -3.3, "upper_mark_eV": -0.4}, "Ru 4d": {"electrons_per_atom": 7.6, "centre_eV": -1.76, "lower_mark_eV": -3.0, "upper_mark_eV": -0.7}, "Zn 3d": {"electrons_per_atom": 9.9, "centre_eV": -7.27, "lower_mark_eV": -7.3, "upper_mark_eV": -7.2}}, "states_at_the_fermi_level_per_eV_per_atom": 0.49, "mean_states_per_eV_per_atom_in_ranges_from_the_fermi_level": {"−1.5 to 0 eV": 1.22, "−0.3 to 0 eV": 0.6, "0 to 0.3 eV": 0.38, "0 to 1.5 eV": 0.36}, "shares_at_the_fermi_level_percent": {"Sc 3d": 44, "Ru 4d": 27, "the rest": 28}, "states_at_the_fermi_level_per_eV_per_atom_of_its_element": {"Sc 3d": 0.43, "Ru 4d": 0.32, "Zn 3d": 0.011}}, "structure": {"cell": {"a": 4.549, "b": 6.442, "c": 13.559}, "sites": [["Sc", "4g", 0, 0.2379, 0], ["Sc", "8l", 0, 0.2564, 0.329], ["Ru", "2b", 0, 0.5, 0.5], ["Ru", "4i", 0, 0, 0.1671], ["Ru", "4j", 0.5, 0, 0.3374], ["Zn", "2c", 0.5, 0.5, 0]], "relaxed_in": "r²SCAN", "starting_structure": "a calculated one from the Alexandria database"}, "ground_state": {"method": "r²SCAN", "program": "our DFT code", "energy_above_hull_meV_per_atom": 0, "magnetic_order": "none"}, "notes_on_the_results": {"notes": ["Within 1.5 eV of the Fermi level the density of states, per eV and atom and averaged over about 0.1 eV, is highest (1.93) at the lower end of that range. Within 1.5 eV of the Fermi level it is lowest (0.19) at +1.35 eV."]}, "run_times": {"this_property": ["Our DFT code, r²SCAN single point with density of states (12 atoms, 8×8×8 k-mesh, 15×15×15 k-mesh for the density of states): 56 s on 16 vCPUs (AMD EPYC)."]}}